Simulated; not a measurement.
{"formula": "Y2ScMg", "space_group": "P4/mmm", "property": "a calculation that gave no result", "of": {"calculation": "magnetocrystalline anisotropy", "settings": {"functional": "r2SCAN", "self-consistent": false}}, "method": {"name": "magnetocrystalline anisotropy, for the crystal as relaxed in r²SCAN", "program": "dft"}, "notes": ["The remaining notes are on the crystal's structure and ground state.", "r²SCAN can give a metal moments that are too large, or that the real one lacks, and can choose the wrong order."], "structure": {"cell": {"a": 3.657, "c": 8.558}, "sites": [["Y", "2g", 0, 0, 0.2554], ["Sc", "1c", 0.5, 0.5, 0], ["Mg", "1d", 0.5, 0.5, 0.5]], "relaxed_in": "r²SCAN", "starting_structure": "a calculated one from the Alexandria database"}, "ground_state": {"method": "r²SCAN", "program": "dft", "energy_above_hull_meV_per_atom": 44, "magnetic_order": "ferromagnetic"}, "notes_on_the_results": {"notes": ["The anisotropy is not settled, since the spins' response to spin–orbit coupling could not be solved."]}, "run_times": {"this_calculation": ["r²SCAN single point with force-theorem magnetic anisotropy, stopped by an error (4 atoms, 432 k-points, spin-polarised): 13 s on 16 vCPUs (AMD EPYC)."]}}